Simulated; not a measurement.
{"formula": "Ag2TcBr6", "space_group": "R-3", "property": "refractive index and optical absorption", "method": {"name": "r²SCAN+rVV10 by independent particles, moved to HSE06's gap, without excitons, local fields, phonons or spin–orbit coupling", "program": "dft", "known_error": "We have no test on magnets, and in our tests on 54 other crystals with direct gaps over 1.2 eV, it missed the refractive index measured below the gap by 3% on average."}, "notes": ["In a magnet one shift for all transitions is crude, and those within an ion's own shell, which colour many such crystals, are missing. Its magnetic order, with its orbitals, has less symmetry than the given structure, and so adds to any difference between polarisations. Domains, or warmth, would average that part out. Local fields would lower the index and the absorption most for light polarised perpendicular to its layers. In our tests on four layered semiconductors, that index less the one within the layers was 0.2 to 0.6 too high, so a large birefringence may be half the real one, and a small one many times too small or of the wrong sign.", "The onsets share the error of HSE06's gap. In our one test on a magnet of a 4d or 5d metal HSE06's gap was about 2 eV wider than the measured one, and in 44 magnetic insulators of 3d metals it missed by 0.7 eV on average.", "The remaining notes are on the crystal's structure and ground state.", "Without a U, the gap in r²SCAN+rVV10 of a compound with moments on an open d shell can be several times too narrow.", "r²SCAN+rVV10 can choose the wrong magnetic order, or give one to a crystal that really has none."], "caution": "Some of these results are doubtful; see the notes after them.", "values": {"refractive_index_at_long_wavelengths": 2.37, "electronic_permittivity": 5.64, "refractive_index_at_589_nm": 2.98, "refractive_index_at_589_nm_by_polarisation": {"across c": 3.1, "along c": 2.72}, "birefringence_at_long_wavelengths": 0.128, "birefringence_at_589_nm": 0.454, "abbe_number": null, "onset_of_direct_absorption_at_1_per_μm_eV": 2.11, "onset_above_band_gap_eV": 0.07, "onset_of_direct_absorption_at_10_per_μm_eV": 2.26, "direct_absorption_at_589_nm_per_μm": 0.89, "efficiency_of_an_ideal_solar_cell_0.5_μm_thick_by_direct_absorption_percent": 19.7}, "structure": {"cell": {"a": 6.854, "c": 17.69}, "sites": [["Ag", "6c", 0, 0, 0.3045], ["Tc", "3a", 0, 0, 0], ["Br", "18f", 0.0324, 0.3139, 0.0833]], "relaxed_in": "r²SCAN+rVV10", "starting_structure": "a calculated one, made by putting other elements into a structure from the Materials Project or the Crystallography Open Database and relaxing it with the learned potential PET-OMat"}, "ground_state": {"method": "r²SCAN+rVV10", "program": "dft", "energy_above_hull_meV_per_atom": 0, "magnetic_order": "antiferromagnetic"}, "notes_on_the_results": {"notes": ["Every transition is moved up by 0.91 eV, which makes the least direct gap 2.09 eV, as in HSE06. The band gap in HSE06 is 2.04 eV, and without phonons nothing is absorbed between the two.", "The transition across r²SCAN+rVV10's least direct gap is weak: its Kane energy 2|p|²/m is 0.03 eV, as a mean over polarisations (0.02 across c and 0.04 along c). No transition at that point up to 3.0 eV higher has a mean Kane energy of 1 eV.", "The polarisations' onsets lie close together: their spread, from where one reaches 1 per μm to where all do, is 0.07 eV.", "Up to 9 eV, the mean ε₂, smoothed by 0.1 eV, has 5 peaks, of which the lowest in energy and the most prominent are 4.5 at 2.5 eV, 3.6 at 3.2 eV, 4.0 at 4.5 eV and 3.6 at 6.6 eV.", "Light of 589 nm lies above the direct gap, so the index there is the real part of a complex one, which we haven't tested and which can change fast with the wavelength. The mean index doesn't rise from 656 nm to 486, where it is 2.68 and 2.58, so it has no Abbe number.", "Sunlight (AM1.5G) offers 13.7 mA/cm² above the band gap of 2.04 eV, of which a film 500 nm thick on a mirror, with no reflection at its front, absorbs 12.4 by direct transitions. With only the radiative loss of a perfect absorber with that gap, a film's efficiency would be 19.7%.", "The order of its spins splits polarisations that the given structure makes alike, so the spread of the onsets is unsure, and the birefringence may owe something to that order.", "The remaining notes are on the crystal's structure and ground state.", "The crystal's relaxation moved far from the starting structure.", "A non-collinear magnetic order, of which none was calculated, is likely to be lower.", "In its magnetic order, a distortion shifts atoms by up to 0.01 Å, which is averaged out in the structure that is given."]}, "run_times": {"this_property": ["HSE06 single point with band energies (18 atoms, 18 k-points, bands at 8 k-points, spin-polarised): 1.9 min on 16 vCPUs (Intel Xeon).", "r²SCAN+rVV10 single point with independent-particle optics (18 atoms, 108 k-points, 192 bands, k·p interpolation between the k-points, spin-polarised): 2.2 min on 16 vCPUs (Intel Xeon).", "r²SCAN+rVV10 single point with independent-particle optics (18 atoms, 108 k-points, 1 k-point for the optics, 38 empty bands, spin-polarised): 2.5 min on 16 vCPUs (Intel Xeon).", "Together these used 1.7 vCPU-hours."]}}